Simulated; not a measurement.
{"formula": "C5H18Cl3N5O3RuS", "space_group": "P2_1", "property": "electric field gradients and quadrupole couplings", "method": {"name": "r²SCAN+rVV10", "program": "dft", "known_error": "In our tests on 74 crystals, 83 quadrupole couplings of various elements lay typically 10% from the measured ones, and within 25% four times in five, though small ones can be far off."}, "notes": ["The gradients are for atoms at rest. Vzz is the tensor's principal value of largest size. A coupling is the size of eQVzz/h, for the isotope's tabulated quadrupole moment Q (Stone, IAEA, INDC(NDS)-0833, 2021). A site's number counts its element's sites in the structure's order.", "Our tests had no ²H, and no ¹⁴N in a molecule. Where water or a CH₃, NH₃ or NH₄ group turns, a measured coupling is an average, and can be far smaller.", "The remaining notes are on the crystal's structure and ground state.", "In a crystal of molecules, the gap in r²SCAN+rVV10 was typically 35 to 45% narrower than by G₀W₀ in our tests."], "caution": "Some of these results are doubtful; see the notes after them.", "structure": {"cell": {"a": 7.039, "b": 10.532, "c": 9.916, "beta": 91.88}, "sites": [["Ru", "2a", 0.2154, -0.0004, 0.3117], ["C", "2a", 0.2953, 0.9359, 0.0203], ["C", "2a", 0.3832, 0.9341, 0.8979], ["C", "2a", 0.3887, 0.5813, 0.0078], ["C", "2a", 0.4536, 0.5063, 0.1146], ["C", "2a", 0.4856, 0.577, 0.889], ["O", "2a", 0.1089, 0.4242, 0.4955], ["O", "2a", 0.1205, 0.0721, 0.6094], ["O", "2a", 0.3793, 0.2558, 0.7431], ["N", "2a", 0.0336, 0.5322, 0.8086], ["N", "2a", 0.193, 0.8003, 0.2844], ["N", "2a", 0.2534, 0.2002, 0.3199], ["N", "2a", 0.3605, 0.0039, 0.1268], ["N", "2a", 0.4815, 0.9666, 0.4128], ["H", "2a", -0.0006, 0.5898, 0.8876], ["H", "2a", 0.0906, 0.7712, 0.2156], ["H", "2a", 0.1309, 0.581, 0.7546], ["H", "2a", 0.0959, 0.4522, 0.8482], ["H", "2a", 0.1603, 0.2468, 0.3791], ["H", "2a", 0.1667, 0.8809, 0.0324], ["H", "2a", 0.1683, 0.7555, 0.3736], ["H", "2a", 0.3212, 0.7662, 0.2549], ["H", "2a", 0.2636, 0.6404, 0.0159], ["H", "2a", 0.3105, 0.2553, 0.8275], ["H", "2a", 0.3869, 0.2266, 0.3529], ["H", "2a", 0.2323, 0.2375, 0.2251], ["H", "2a", 0.3096, 0.195, 0.6872], ["H", "2a", 0.3251, 0.8778, 0.8147], ["H", "2a", 0.4395, 0.4044, 0.6422], ["H", "2a", 0.4372, 0.6331, 0.8028], ["H", "2a", 0.4629, 0.923, 0.5031], ["H", "2a", 0.563, 0.0456, 0.4308], ["S", "2a", 0.0655, 0.9968, 0.4909], ["Cl", "2a", 0.1205, 0.2586, 0.9895], ["Cl", "2a", 0.2627, 0.7342, 0.6047], ["Cl", "2a", 0.3294, 0.501, 0.2605]], "relaxed_in": "r²SCAN+rVV10", "starting_structure": "a measured one from the Crystallography Open Database"}, "values": {"sites": {"Ru": {"Vzz_1e21_V_per_m2": -9.45, "asymmetry": 0.9, "isotope": "101Ru", "quadrupole_coupling_size_MHz": 105, "highest_NQR_line_MHz": 28.3}, "C1": {"Vzz_1e21_V_per_m2": 3.16, "asymmetry": 0.97}, "C2": {"Vzz_1e21_V_per_m2": 2.82, "asymmetry": 0.3}, "C3": {"Vzz_1e21_V_per_m2": 2.45, "asymmetry": 0.18}, "C4": {"Vzz_1e21_V_per_m2": -3.92, "asymmetry": 0.04}, "C5": {"Vzz_1e21_V_per_m2": 2.92, "asymmetry": 0.93}, "O1": {"Vzz_1e21_V_per_m2": -10.3, "asymmetry": 0.89, "isotope": "17O", "quadrupole_coupling_size_MHz": 6.4, "highest_NQR_line_MHz": 1.72}, "O2": {"Vzz_1e21_V_per_m2": -10.5, "asymmetry": 0.87, "isotope": "17O", "quadrupole_coupling_size_MHz": 6.5, "highest_NQR_line_MHz": 1.76}, "O3": {"Vzz_1e21_V_per_m2": -14.2, "asymmetry": 0.79, "isotope": "17O", "quadrupole_coupling_size_MHz": 8.8, "highest_NQR_line_MHz": 2.41}, "N1": {"Vzz_1e21_V_per_m2": -3.64, "asymmetry": 0.1, "isotope": "14N", "quadrupole_coupling_size_MHz": 1.8, "highest_NQR_line_MHz": 1.39}, "N2": {"Vzz_1e21_V_per_m2": -3.46, "asymmetry": 0.13, "isotope": "14N", "quadrupole_coupling_size_MHz": 1.71, "highest_NQR_line_MHz": 1.34}, "N3": {"Vzz_1e21_V_per_m2": -3.72, "asymmetry": 0.08, "isotope": "14N", "quadrupole_coupling_size_MHz": 1.84, "highest_NQR_line_MHz": 1.42}, "N4": {"Vzz_1e21_V_per_m2": -4.89, "asymmetry": 0.06, "isotope": "14N", "quadrupole_coupling_size_MHz": 2.42, "highest_NQR_line_MHz": 1.85}, "N5": {"Vzz_1e21_V_per_m2": -3.33, "asymmetry": 0.28, "isotope": "14N", "quadrupole_coupling_size_MHz": 1.64, "highest_NQR_line_MHz": 1.35}, "H1": {"Vzz_1e21_V_per_m2": 3.1, "asymmetry": 0.05, "isotope": "2H", "quadrupole_coupling_size_MHz": 0.214, "highest_NQR_line_MHz": 0.163}, "H2": {"Vzz_1e21_V_per_m2": 3.24, "asymmetry": 0.06, "isotope": "2H", "quadrupole_coupling_size_MHz": 0.224, "highest_NQR_line_MHz": 0.171}, "H3": {"Vzz_1e21_V_per_m2": 3.25, "asymmetry": 0.05, "isotope": "2H", "quadrupole_coupling_size_MHz": 0.224, "highest_NQR_line_MHz": 0.171}, "H4": {"Vzz_1e21_V_per_m2": 3.26, "asymmetry": 0.05, "isotope": "2H", "quadrupole_coupling_size_MHz": 0.225, "highest_NQR_line_MHz": 0.172}, "H5": {"Vzz_1e21_V_per_m2": 3.36, "asymmetry": 0.06, "isotope": "2H", "quadrupole_coupling_size_MHz": 0.232, "highest_NQR_line_MHz": 0.177}, "H6": {"Vzz_1e21_V_per_m2": 2.61, "asymmetry": 0.08, "isotope": "2H", "quadrupole_coupling_size_MHz": 0.18, "highest_NQR_line_MHz": 0.139}, "H7": {"Vzz_1e21_V_per_m2": 3.25, "asymmetry": 0.05, "isotope": "2H", "quadrupole_coupling_size_MHz": 0.225, "highest_NQR_line_MHz": 0.171}, "H8": {"Vzz_1e21_V_per_m2": 3.19, "asymmetry": 0.06, "isotope": "2H", "quadrupole_coupling_size_MHz": 0.22, "highest_NQR_line_MHz": 0.168}, "H9": {"Vzz_1e21_V_per_m2": 2.8, "asymmetry": 0.06, "isotope": "2H", "quadrupole_coupling_size_MHz": 0.193, "highest_NQR_line_MHz": 0.148}, "H10": {"Vzz_1e21_V_per_m2": 3.53, "asymmetry": 0.13, "isotope": "2H", "quadrupole_coupling_size_MHz": 0.244, "highest_NQR_line_MHz": 0.191}, "H11": {"Vzz_1e21_V_per_m2": 3.25, "asymmetry": 0.06, "isotope": "2H", "quadrupole_coupling_size_MHz": 0.224, "highest_NQR_line_MHz": 0.172}, "H12": {"Vzz_1e21_V_per_m2": 3.17, "asymmetry": 0.06, "isotope": "2H", "quadrupole_coupling_size_MHz": 0.219, "highest_NQR_line_MHz": 0.168}, "H13": {"Vzz_1e21_V_per_m2": 4.02, "asymmetry": 0.12, "isotope": "2H", "quadrupole_coupling_size_MHz": 0.278, "highest_NQR_line_MHz": 0.216}, "H14": {"Vzz_1e21_V_per_m2": 2.69, "asymmetry": 0.07, "isotope": "2H", "quadrupole_coupling_size_MHz": 0.186, "highest_NQR_line_MHz": 0.143}, "H15": {"Vzz_1e21_V_per_m2": 2.97, "asymmetry": 0.07, "isotope": "2H", "quadrupole_coupling_size_MHz": 0.205, "highest_NQR_line_MHz": 0.157}, "H16": {"Vzz_1e21_V_per_m2": 2.64, "asymmetry": 0.08, "isotope": "2H", "quadrupole_coupling_size_MHz": 0.183, "highest_NQR_line_MHz": 0.141}, "H17": {"Vzz_1e21_V_per_m2": 3.44, "asymmetry": 0.05, "isotope": "2H", "quadrupole_coupling_size_MHz": 0.238, "highest_NQR_line_MHz": 0.181}, "H18": {"Vzz_1e21_V_per_m2": 3.2, "asymmetry": 0.06, "isotope": "2H", "quadrupole_coupling_size_MHz": 0.221, "highest_NQR_line_MHz": 0.169}, "S": {"Vzz_1e21_V_per_m2": -9.91, "asymmetry": 0.07, "isotope": "33S", "quadrupole_coupling_size_MHz": 16.6, "highest_NQR_line_MHz": 8.32}, "Cl1": {"Vzz_1e21_V_per_m2": 2.44, "asymmetry": 0.79, "Vzz_axis": "at 27° to the line to its nearest atom, an H", "isotope": "35Cl", "quadrupole_coupling_size_MHz": 4.81, "highest_NQR_line_MHz": 2.65}, "Cl2": {"Vzz_1e21_V_per_m2": -1.52, "asymmetry": 0.65, "Vzz_axis": "at 47° to the line to its nearest atom, an H", "isotope": "35Cl", "quadrupole_coupling_size_MHz": 3.01, "highest_NQR_line_MHz": 1.61}, "Cl3": {"Vzz_1e21_V_per_m2": 35.1, "asymmetry": 0.17, "Vzz_axis": "towards a neighbouring C", "isotope": "35Cl", "quadrupole_coupling_size_MHz": 69.4, "highest_NQR_line_MHz": 34.9}}}, "ground_state": {"method": "r²SCAN+rVV10", "program": "dft", "energy_above_hull_meV_per_atom": 160, "magnetic_order": "none"}, "notes_on_the_results": {"notes": ["By Löwdin's projections, Cl1's p orbital along the axis of Vzz holds 1.86 electrons, and the two across it 1.92 each on average; Cl2's p orbital along the axis of Vzz holds 1.92 electrons, and the two across it 1.89 each on average; Cl3's p orbital along the axis of Vzz holds 1.25 electrons, and the two across it 1.92 each on average. These counts move charge from anions to cations, so they compare only between sites with like neighbours, and to about 0.03 electron. In our tests such counts followed large changes of a gradient, but not always those of about 10%.", "Where the asymmetry is near 1, Vzz's sign and axis say little."]}, "run_times": {"this_property": ["r²SCAN+rVV10 single point with electric field gradients (72 atoms, 60 k-points): 30 s on 16 vCPUs (AMD EPYC).", "r²SCAN+rVV10 single point (72 atoms, 60 k-points): 95 s on 16 vCPUs (Intel Xeon).", "Together these used 33 vCPU-minutes."]}}